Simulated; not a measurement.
{"material": "amorphous Hf₇₄Ta₂₆ oxide", "family": "amorphous high-κ oxides", "design": {"base": "Hf", "second": "Ta", "second_percent": 26, "third": null, "third_percent": 0, "fourth": null, "fourth_percent": 0, "nitrogen": 0}, "nominal_atomic_percent": {"Hf": 23.64, "O": 68.05, "Ta": 8.31}, "method": "One cell of this glass, which learned potentials quenched from the melt and DFT then relaxed. One cell's values scatter about the glass's. Springs kept the hot anions from pairing. So fast a quench leaves more disorder than a real glass has, and the composition may really crystallise or unmix. VASP then calculated the cells in r²SCAN+rVV10 at one k-point, without spin. A cell counts as relaxed if no force is over 0.15 eV/Å. A learned potential proposes how the ions follow a strain or a field, and directions in which it slides are pinned. That can leave one cell's modulus a fifth too high. The moduli are Voigt's averages, an upper bound. Neighbours are counted within 1.32 times the cation's usual distance to its three nearest anions, and their means are over the cations. The mean bond length averages each kind of bond's median. The formation energy is from the elements' crystals and molecules, whose runs had their own cutoff and k-meshes, with no correction. The electrons' responses are plain r²SCAN's. The spectrum is of independent electrons on a finer mesh, with the empty bands raised by HSE06's shift. Tauc's line is fitted where α is 30,000 to 200,000 per cm, and no gap is given where it ends well below the cells' lowest transitions. The index is at 633 nm, from ε∞ in a finite field, with that spectrum's dispersion.", "check_against_measurements": {"summary": "Against measurements on dense films and bulk glasses of oxides and oxynitrides, this method's mean error, and its root-mean-square error in a change, were: density 1% low and 5% (45 cases); Young's modulus 18% low and 21% (29 cases); index 1% high and 3% (34 cases); dielectric constant κ 3% low and 37% (76 cases); Tauc gap 13% low and 23% (31 cases, and 1 with no value). Over amorphous materials of all sorts, they were 1% high and 2% for 50 bond lengths, and 1% high and 13% for 53 coordination numbers. No formation energy or thermal conductivity was compared.", "properties": {"density": {"bar": "met", "least_change_taken_as_resolved": "12%"}, "Young's modulus": {"bar": "missed, with an error in a change of 21% (23% among films), against a bar of 11% and 64% for predicting no change", "least_change_taken_as_resolved": "26%"}, "refractive index": {"bar": "missed, with an error in a change of 4.1% among films, against a bar of 3.5% and 19% for predicting no change", "least_change_taken_as_resolved": "7%"}, "dielectric constant κ": {"bar": "missed, with an error in a change of 37% (45% among films), against a bar of 15% and 90% for predicting no change", "least_change_taken_as_resolved": "57%"}, "Tauc gap": {"bar": "missed, with an error in a change of 23%, against a bar of 9% and 39% for predicting no change", "least_change_taken_as_resolved": "26%"}, "mean bond length": {"bar": "missed, with an error in a change of 2.7% among films, against a bar of 2% and 22% for predicting no change", "least_change_taken_as_resolved": "4%"}, "mean coordination number": {"bar": "missed, with an error in a change of 13% (15% among films), against a bar of 10% and 69% for predicting no change", "least_change_taken_as_resolved": "17%"}}}, "atoms_in_the_cell": {"Hf": 23, "O": 66, "Ta": 8}, "density_g_per_cm3": 9.616, "youngs_modulus_gpa": 161.961, "mean_coordination": 6.613, "mean_bond_length_angstrom": 2.098, "formation_energy_ev_per_atom": -3.54, "static_dielectric_constant": 21.892, "refractive_index": 2.176, "tauc_gap_ev": 4.85, "bulk_modulus_gpa": 142.741, "shear_modulus_gpa": 61.775, "electronic_dielectric_constant": 4.578, "hse06_gap_between_levels_at_gamma_ev": 4.727, "failures": [], "structure_from_the_learned_potential": {"cubic_cell_side_angstrom": 10.491, "positions_angstrom": {"Hf": [[8.816, 9.971, 4.056], [5.423, 6.077, 5.46], [5.683, 0.239, 3.069], [0.175, 4.142, 1.974], [7.877, 5.159, 0.17], [0.878, 1.156, 2.072], [0.864, 2.282, 5.748], [3.704, 5.849, 0.846], [3.488, 9.059, 1.249], [3.207, 3.153, 3.605], [0.808, 6.33, 9.915], [8.653, 4.588, 7.383], [3.396, 8.035, 8.41], [5.745, 0.252, 9.867], [5.791, 9.111, 6.139], [8.538, 2.763, 4.346], [2.236, 5.32, 6.334], [8.982, 8.893, 0.832], [10.121, 7.576, 6.996], [5.522, 2.762, 5.727], [3.07, 0.022, 5.156], [8.577, 1.995, 10.353], [6.111, 3.412, 1.937]], "O": [[10.403, 7.942, 10.455], [5.13, 10.237, 1.238], [2.004, 10.303, 1.2], [5.039, 6.746, 9.373], [4.472, 4.335, 4.944], [5.559, 7.903, 4.383], [6.12, 7.271, 6.96], [7.581, 1.057, 3.587], [3.771, 9.064, 6.582], [4.822, 2.046, 2.824], [6.721, 1.618, 0.686], [8.131, 3.46, 1.36], [9.833, 0.153, 10.071], [8.793, 6.21, 6.14], [3.501, 4.491, 9.586], [9.544, 8.283, 4.981], [9.84, 10.115, 2.321], [7.176, 6.193, 4.258], [9.684, 3.597, 5.955], [5.89, 4.231, 10.248], [1.664, 6.866, 7.818], [0.708, 6.442, 5.489], [9.645, 0.975, 5.249], [9.95, 9.718, 7.379], [7.352, 9.426, 10.225], [7.678, 9.863, 5.919], [1.653, 9.031, 4.562], [7.168, 9.22, 2.751], [4.241, 4.461, 2.206], [8.451, 3.602, 9.186], [1.804, 9.303, 8.657], [6.494, 4.595, 6.705], [2.656, 7.318, 10.25], [7.493, 2.153, 6.218], [7.531, 1.033, 8.671], [9.227, 4.643, 3.524], [6.718, 5.456, 1.88], [2.772, 7.344, 2.299], [9.835, 5.305, 0.502], [1.723, 3.998, 4.765], [10.021, 1.736, 7.713], [6.665, 3.441, 3.969], [1.927, 2.963, 2.081], [6.016, 9.426, 8.152], [1.692, 1.744, 9.362], [4.164, 9.305, 9.78], [7.251, 5.765, 8.727], [1.745, 0.731, 6.74], [7.646, 7.214, 0.3], [0.44, 6.38, 3.048], [3.62, 2.064, 5.375], [4.045, 5.816, 7.247], [10.055, 5.746, 8.28], [5.312, 0.397, 5.198], [1.781, 1.265, 4.026], [8.663, 7.393, 2.591], [10.362, 2.434, 0.769], [1.753, 5.229, 0.899], [8.504, 7.944, 8.188], [3.853, 9.834, 3.335], [1.943, 3.521, 7.294], [3.271, 6.527, 4.944], [4.718, 3.232, 7.617], [4.337, 1.595, 9.434], [10.18, 2.453, 3.274], [5.056, 7.415, 1.582]], "Ta": [[8.512, 0.708, 7.091], [1.871, 7.333, 3.932], [0.699, 0.253, 8.596], [9.266, 6.409, 4.201], [6.618, 7.272, 2.685], [6.903, 7.839, 8.997], [3.114, 2.823, 8.782], [5.416, 4.959, 8.503]]}}, "structure_relaxed_by_dft": {"cubic_cell_side_angstrom": 10.45, "positions_angstrom": {"Hf": [[8.794, 9.921, 4.042], [5.414, 6.055, 5.435], [5.666, 0.229, 3.043], [0.214, 4.144, 2.006], [7.863, 5.137, 0.181], [0.878, 1.148, 2.046], [0.844, 2.279, 5.675], [3.717, 5.825, 0.838], [3.473, 9.011, 1.205], [3.199, 3.141, 3.576], [0.816, 6.282, 9.887], [8.62, 4.554, 7.368], [3.4, 7.949, 8.346], [5.714, 0.26, 9.816], [5.771, 9.091, 6.105], [8.491, 2.76, 4.313], [2.245, 5.289, 6.272], [8.955, 8.881, 0.819], [10.089, 7.544, 6.981], [5.487, 2.735, 5.696], [3.057, 0.019, 5.132], [8.538, 1.983, 10.336], [6.074, 3.397, 1.916]], "O": [[10.362, 7.901, 10.398], [5.079, 10.221, 1.221], [1.992, 10.254, 1.151], [5.024, 6.699, 9.359], [4.402, 4.332, 4.976], [5.57, 7.89, 4.354], [6.062, 7.25, 6.952], [7.555, 1.058, 3.558], [3.756, 9.034, 6.557], [4.804, 2.035, 2.831], [6.672, 1.618, 0.702], [8.093, 3.44, 1.383], [9.783, 0.145, 10.038], [8.761, 6.171, 6.133], [3.462, 4.479, 9.536], [9.521, 8.246, 4.981], [9.825, 10.075, 2.314], [7.167, 6.163, 4.247], [9.643, 3.575, 5.922], [5.849, 4.209, 10.236], [1.655, 6.828, 7.775], [0.704, 6.407, 5.455], [9.601, 0.961, 5.231], [9.912, 9.668, 7.354], [7.299, 9.395, 10.205], [7.651, 9.818, 5.862], [1.611, 9.023, 4.559], [7.162, 9.199, 2.697], [4.226, 4.457, 2.225], [8.407, 3.589, 9.175], [1.835, 9.262, 8.629], [6.468, 4.572, 6.681], [2.656, 7.285, 10.205], [7.453, 2.144, 6.196], [7.49, 1.047, 8.658], [9.183, 4.618, 3.506], [6.705, 5.434, 1.886], [2.77, 7.317, 2.282], [9.81, 5.274, 0.527], [1.689, 4.004, 4.688], [9.969, 1.733, 7.678], [6.608, 3.452, 3.978], [1.942, 2.935, 2.044], [6.045, 9.444, 8.083], [1.626, 1.774, 9.345], [4.212, 9.216, 9.706], [7.219, 5.736, 8.698], [1.73, 0.738, 6.733], [7.616, 7.188, 0.309], [0.45, 6.347, 3.033], [3.568, 2.061, 5.366], [4.028, 5.802, 7.236], [10.011, 5.709, 8.269], [5.291, 0.421, 5.18], [1.787, 1.249, 3.986], [8.655, 7.376, 2.583], [10.302, 2.435, 0.801], [1.769, 5.203, 0.916], [8.457, 7.904, 8.151], [3.838, 9.775, 3.331], [1.923, 3.51, 7.232], [3.275, 6.539, 4.929], [4.699, 3.204, 7.589], [4.274, 1.576, 9.403], [10.183, 2.445, 3.311], [5.047, 7.395, 1.57]], "Ta": [[8.469, 0.702, 7.07], [1.868, 7.33, 3.913], [0.714, 0.239, 8.55], [9.236, 6.379, 4.195], [6.612, 7.25, 2.661], [6.852, 7.818, 8.966], [3.06, 2.808, 8.733], [5.395, 4.917, 8.465]]}}, "run_times": ["melt and quench on the learned potential PET-MAD-S 1.6 (with VASP's single points, to correct its pressure), 6 runs (97 to 100 atoms): 5,917 to 8,952 s each on 4 vCPUs (AMD EPYC).", "r²SCAN+rVV10 relaxation in VASP, 6 runs (97 to 100 atoms): 702 to 1,404 s each on 16 vCPUs (AMD EPYC).", "r²SCAN response to a field in VASP, 4 runs (97 to 100 atoms): 1,776 to 2,382 s each on 16 vCPUs (AMD EPYC).", "r²SCAN+rVV10 force constants in VASP, 4 runs (97 to 100 atoms): 488 to 870 s each on 16 vCPUs (AMD EPYC, Intel Xeon).", "r²SCAN+rVV10 elastic constants in VASP, with no result: 1,499 s on 16 vCPUs (AMD EPYC).", "HSE06 levels in VASP, 4 runs (97 to 100 atoms): 147 to 375 s each on 16 vCPUs (AMD EPYC, Intel Xeon).", "r²SCAN optical spectrum in VASP, 4 runs (97 to 100 atoms): 461 to 1,056 s each on 16 vCPUs (AMD EPYC, Intel Xeon).", "r²SCAN+rVV10 elastic constants in VASP, 5 runs (97 atoms): 757 to 1,805 s each on 16 vCPUs (AMD EPYC, Intel Xeon)."]}